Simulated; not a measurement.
{"formula": "Mn4ZnInC2", "space_group": "P-6m2", "property": "electric field gradients and quadrupole couplings", "method": {"name": "r²SCAN", "program": "dft", "known_error": "In our tests on 74 crystals, none a known magnet or with a U, 83 quadrupole couplings lay typically 10% from the measured ones, but small ones can be far off, and in four salts with nearly degenerate d orbitals Fe's Mössbauer splittings were mostly 1.6 to 3 times too large."}, "notes": ["The gradients are for atoms at rest. Vzz is the tensor's principal value of largest size. A coupling is the size of eQVzz/h, for the isotope's tabulated quadrupole moment Q (Stone, IAEA, INDC(NDS)-0833, 2021). A site's number counts its element's sites in the structure's order.", "Spin–orbit coupling is left out, which can move the gradients at and beside In. In our tests it moved some heavy elements' by next to nothing, and Bi's in Bi₂Se₃ by over half.", "The gradients are those of the magnetic state, whose order, uneven filling of the orbitals or slight distortion can give a site a gradient or an asymmetry that the structure's symmetry forbids. Where it makes a site's atoms differ, the largest is given. An NQR line leaves out the hyperfine field of that order, which would split it.", "The remaining notes are on the crystal's structure and ground state.", "r²SCAN can give a metal moments that are too large, or that the real one lacks, and can choose the wrong order."], "caution": "Some of these results are doubtful; see the notes after them.", "values": {"sites": {"Mn1": {"Vzz_1e21_V_per_m2": 0.35, "asymmetry": 0.0, "isotope": "55Mn", "quadrupole_coupling_size_MHz": 2.78, "highest_NQR_line_MHz": 0.835}, "Mn2": {"Vzz_1e21_V_per_m2": -0.07, "asymmetry": 0.0, "isotope": "55Mn", "quadrupole_coupling_size_MHz": 0.552, "highest_NQR_line_MHz": 0.166}, "Zn": {"Vzz_1e21_V_per_m2": -5.93, "asymmetry": 0.0, "isotope": "67Zn", "quadrupole_coupling_size_MHz": 17.5, "highest_NQR_line_MHz": 5.24}, "In": {"Vzz_1e21_V_per_m2": -13.2, "asymmetry": 0.0, "Vzz_axis": "along c", "isotope": "115In", "quadrupole_coupling_size_MHz": 246, "highest_NQR_line_MHz": 41.0}, "C": {"Vzz_1e21_V_per_m2": 0.48, "asymmetry": 0.0}}}, "structure": {"cell": {"a": 2.95, "c": 12.952}, "sites": [["Mn", "2g", 0, 0, 0.3223], ["Mn", "2h", "1/3", "2/3", 0.1618], ["Zn", "1a", 0, 0, 0], ["In", "1d", "1/3", "2/3", 0.5], ["C", "2i", "2/3", "1/3", 0.2417]], "relaxed_in": "r²SCAN", "starting_structure": "a calculated one from the Open Quantum Materials Database"}, "ground_state": {"method": "r²SCAN", "program": "dft", "energy_above_hull_meV_per_atom": 39, "magnetic_order": "antiferromagnetic"}, "notes_on_the_results": {"notes": ["By Löwdin's projections, In's p orbital along the axis of Vzz holds 1.03 electrons, and the two across it 0.71 each on average. These counts move charge from anions to cations, so they compare only between sites with like neighbours, and to about 0.03 electron. In our tests such counts followed large changes of a gradient, but not always those of about 10%.", "At Mn1, Mn2, Zn and C, a coarser mesh of k-points may change the gradient by up to a quarter, or by 0.04 × 10²¹ V/m² where it is small."]}, "run_times": {"this_property": ["r²SCAN single point with electric field gradients, 2 runs (8 atoms, spin-polarised): 46 s (2,420 k-points) and 94 s (5,488 k-points) on 16 vCPUs (AMD EPYC).", "r²SCAN single point (8 atoms, 1,156 k-points, spin-polarised): 28 s on 16 vCPUs (AMD EPYC).", "Together these used 45 vCPU-minutes."]}}